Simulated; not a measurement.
{"formula": "Sc3ZrSi8", "space_group": "Pmm2", "property": "Bader charges", "method": {"name": "r²SCAN, with Bader's analysis of the density", "program": "our DFT code", "known_error": "In our tests on over 100 crystals, our DFT code's and VASP's mean charges of an element differed by 0.01 e in the median, and by about 0.3 e at most, in perchlorates, where our DFT code's match a calculation with all the electrons."}, "notes": ["Sites are numbered by element in the order of the structure's list, and are given only where an element's atoms differ by 0.05 e or more.", "A Bader charge is not an oxidation state: in a salt it's usually smaller, and in an alloy it also counts how the atoms share the space.", "Our own script averages the atoms' charges, and gives any maximum of the density on a bond between two like atoms of a non-metal or metalloid to those atoms.", "Electrons between the atoms, as in an electride, count as an atom's unless the density has a maximum there."], "structure": {"cell": {"a": 3.667, "b": 3.721, "c": 14.773}, "sites": [["Sc", "1a", 0, 0, 0], ["Sc", "1b", 0, 0.5, 0.5008], ["Sc", "1c", 0.5, 0, 0.2081], ["Zr", "1d", 0.5, 0.5, 0.7081], ["Si", "1a", 0, 0, 0.3541], ["Si", "1a", 0, 0, 0.653], ["Si", "1b", 0, 0.5, 0.1543], ["Si", "1b", 0, 0.5, 0.8543], ["Si", "1c", 0.5, 0, 0.5502], ["Si", "1c", 0.5, 0, 0.8535], ["Si", "1d", 0.5, 0.5, 0.0547], ["Si", "1d", 0.5, 0.5, 0.3544]], "relaxed_in": "r²SCAN", "starting_structure": "a calculated one, made by putting other elements into a structure from the Materials Project or the Crystallography Open Database and relaxing it with the learned potential PET-OMat"}, "values": {"mean_charges_e": {"Sc": 1.48, "Zr": 1.45, "Si": -0.73}, "charges_of_unlike_sites_e": {"Si1": -0.57, "Si2": -0.91, "Si3": -0.9, "Si4": -0.58, "Si5": -0.88, "Si6": -0.57, "Si7": -0.91, "Si8": -0.57}, "mean_basin_volumes_Å3": {"Sc": 10.6, "Zr": 13.8, "Si": 19.5}}, "ground_state": {"method": "r²SCAN", "program": "our DFT code", "energy_above_hull_meV_per_atom": 49, "magnetic_order": "none"}, "run_times": {"this_property": ["Our DFT code, r²SCAN single point with Bader charges (12 atoms, 462 k-points): 13 s on 16 vCPUs (AMD EPYC)."]}}